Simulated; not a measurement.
{"formula": "Rb4AsH", "space_group": "C2/c", "property": "Bader charges", "method": {"name": "r²SCAN+rVV10, with Bader's analysis of the density", "program": "our DFT code", "known_error": "In our tests on over 100 crystals, our DFT code's and VASP's mean charges of an element differed by 0.01 e in the median, and by about 0.3 e at most, in perchlorates, where our DFT code's match a calculation with all the electrons."}, "notes": ["A Bader charge is not an oxidation state: in a salt it's usually smaller, and in an alloy it also counts how the atoms share the space.", "Our own script averages the atoms' charges, and gives any maximum of the density on a bond between two like atoms of a non-metal or metalloid to those atoms."], "caution": "The crystal's structure or ground state is in some doubt; see the notes after the results.", "structure": {"cell": {"a": 10.12, "b": 16.571, "c": 7.52, "beta": 127.76}, "sites": [["Rb", "8f", 0.1381, 0.2063, 0.1258], ["Rb", "8f", 0.237, 0.4739, 0.2605], ["As", "4e", 0, 0.6323, 0.25], ["H", "4e", 0, 0.0732, 0.25]], "relaxed_in": "r²SCAN+rVV10", "starting_structure": "a calculated one from the Alexandria database"}, "values": {"mean_charges_e": {"Rb": 0.68, "As": -1.94, "H": -0.8}, "mean_basin_volumes_Å3": {"Rb": 37.7, "As": 68.6, "H": 25.2}}, "ground_state": {"method": "r²SCAN+rVV10", "program": "our DFT code", "energy_above_hull_meV_per_atom": 56, "magnetic_order": "none"}, "notes_on_the_results": {"notes": ["The remaining notes are on the crystal's structure and ground state.", "At its size, the gap in r²SCAN+rVV10 is typically 20 to 40% too narrow, by our tests, and can be under half the real one."]}, "run_times": {"this_property": ["Our DFT code, r²SCAN+rVV10 single point with Bader charges (12 atoms, 90 k-points): 20 s on 16 vCPUs (Intel Xeon)."]}}